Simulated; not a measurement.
{"formula": "CeZnSi", "space_group": "P-6m2", "property": "relaxed structure and formation energy", "method": {"name": "r²SCAN", "program": "dft", "known_error": "On alloys and other crystals with few anions or none in our tests, it missed measured formation enthalpies by 0.05 eV per atom and volumes by 1.5% on average. Its competing phases and elements may have used any of our builds. Put on one zero, their energies agreed within 0.13 meV per atom in nine of ten, but about one magnetic run in fifty ended in another state."}, "notes": ["A learned potential took the relaxation's first steps, and DFT finished it. No distortion of lower symmetry was looked for, except any that an order of spins or orbitals brings, so the crystal may be unstable against one.", "The hull is built from a list of measured and predicted phases of these elements, in the same method. Most of those were relaxed by a learned potential and then loosely by DFT, which in a few left the potential's cell as it was.", "The states at the Fermi level are averaged over about 0.1 eV.", "The formation energy is relative to fcc Ce, hcp Zn and diamond Si.", "The relaxed crystal is itself among the listed phases, one from the Materials Project.", "r²SCAN leaves the 4f electron of trivalent Ce at the Fermi level, which can make an insulator a metal. A partly filled 4f shell has several states in r²SCAN, and a calculation can end in one that is up to 0.1 eV per atom above the lowest.", "r²SCAN can give a metal moments that are too large, or that the real one lacks, and can choose the wrong order.", "The moment on Ce is the spin alone, without the orbital moment, which opposes the spin and is usually larger."], "caution": "Some of these results are doubtful; see the notes after them.", "values": {"formation_energy_eV_per_atom": -0.655, "energy_above_hull_meV_per_atom": 18, "cohesive_energy_eV_per_atom": 4.03, "band_gap_eV": 0.0, "states_at_fermi_level_per_eV_per_atom": 0.83, "unenhanced_sommerfeld_coefficient_mJ_per_K2_per_mol_of_atoms": 1.95, "density_g_per_cm3": 5.99, "volume_Å3_per_atom": 21.58, "magnetic_order": "antiferromagnetic", "kind_of_order_is_decided_in_this_method": false, "net_moment_μB_per_formula_unit": 0.0, "dimensions_of_bonding": 3, "is_polar": false, "nearest_neighbours_Å": {"Zn–Si": 2.41, "Ce–Si": 3.23}, "neighbours": {"Ce": "6 Si at 3.23 Å and 6 Zn at 3.23 Å", "Zn": "3 Si at 2.41 Å and 6 Ce at 3.23 Å", "Si": "3 Zn at 2.41 Å and 6 Ce at 3.23 Å"}, "lowest_mixture_of_other_formulas": [{"formula": "Ce3Zn2Si4", "space_group": "C2/m", "share_of_atoms": 0.522, "formation_energy_eV_per_atom": -0.716, "structure_is_by_analogy": true}, {"formula": "Ce2Zn5Si", "space_group": "Cmcm", "share_of_atoms": 0.348, "formation_energy_eV_per_atom": -0.469, "structure_is_by_analogy": true}, {"formula": "Ce5Si4", "space_group": "P4_12_12", "share_of_atoms": 0.13, "formation_energy_eV_per_atom": -0.711, "structure_is_from": "the Materials Project"}], "energy_above_that_mixture_meV_per_atom": -26}, "structure": {"cell": {"a": 4.169, "c": 4.301}, "sites": [["Ce", "1a", 0, 0, 0], ["Zn", "1d", "1/3", "2/3", 0.5], ["Si", "1f", "2/3", "1/3", 0.5]], "relaxed_in": "r²SCAN", "before_relaxation": {"source": "a calculated one from the Materials Project", "space_group": "P-6m2", "cell": {"a": 4.165, "c": 4.27}, "sites": [["Ce", "1a", 0, 0, 0], ["Zn", "1d", "1/3", "2/3", 0.5], ["Si", "1f", "2/3", "1/3", 0.5]]}}, "notes_on_the_results": {"notes": ["The crystal lies 18 meV per atom above another structure of this formula, one from our own calculations in space group P6_3/mmc. That structure has a formation energy of −0.673 eV per atom and 21.5 Å³ per atom, and is listed with 6 atoms in its primitive cell. On its own mesh of k-points, that structure's gap is zero in r²SCAN.", "The magnetic order is undecided, since the states that were compared may fill their orbitals differently."]}, "run_times": {"relaxation_and_ground_state": ["The learned potential PET-MAD, first guess at the structure, which DFT may not use (3 atoms): 13 s on 4 vCPUs (Intel Xeon).", "r²SCAN single point, 9 runs (spin-polarised): from 24 s (3 atoms, 648 k-points, light settings) to 4.0 min (6 atoms, 720 k-points) on 4 vCPUs (Intel Xeon), summing to 11 min.", "r²SCAN single point, 3 runs (12 atoms, spin-polarised): from 81 s (360 k-points) to 1.9 min (288 k-points, light settings) on 16 vCPUs (Intel Xeon), summing to 4.9 min.", "r²SCAN relaxation (3 atoms, 9×9×9 k-mesh, spin-polarised, 5 steps): 1.7 min on 4 vCPUs (Intel Xeon).", "r²SCAN relaxation, 3 runs (spin-polarised, 4 steps): from 70 s (3 atoms, 16×16×16 k-mesh) to 2.5 min (12 atoms, 168 k-points) on 16 vCPUs (Intel Xeon), summing to 5.0 min.", "r²SCAN single point (3 atoms, 648 k-points, light settings): 10 s on 4 vCPUs (Intel Xeon).", "r²SCAN single point with band energies (12 atoms, 360 k-points, bands at 170 k-points, spin-polarised): 3.6 min on 16 vCPUs (Intel Xeon).", "Together these used 4.4 vCPU-hours."]}}